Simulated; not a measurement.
{"formula": "Ba2CuO2I", "space_group": "P2_1/m", "property": "band gap", "method": {"name": "HSE06, without phonons or spin–orbit coupling, but for the values that name the coupling", "program": "dft", "known_error": "In our tests on 80 compounds of Cu or Ag, HSE06 missed the measured gap by 0.35 eV on average, and was usually too narrow."}, "notes": ["HSE06's band edges were sought on its k-mesh, at points where the ground state's bands lie at or near their edges, and where its own levels pointed to a narrower gap. So a place that symmetry doesn't fix is usually taken from those bands, and is only rough.", "The change that spin–orbit coupling makes to the gap is from HSE06 made self-consistent with it.", "Coordinates of k are in the reciprocal axes of the conventional cell.", "The remaining notes are on the crystal's structure and ground state.", "r²SCAN binds monovalent Cu in oxides too weakly against divalent Cu and the metal, by about 0.1 eV for each Cu atom in our test against measurement. So it makes Cu₂O unstable against CuO and Cu, though the real one is stable."], "structure": {"cell": {"a": 10.955, "b": 4.388, "c": 13.924, "beta": 91.61}, "sites": [["Ba", "2e", 0.0825, 0.25, 0.4045], ["Ba", "2e", 0.202, 0.25, 0.8951], ["Ba", "2e", 0.5922, 0.25, 0.3214], ["Ba", "2e", 0.6685, 0.25, 0.8555], ["Cu", "2e", 0.1665, 0.25, 0.6538], ["Cu", "2e", 0.5668, 0.25, 0.0914], ["O", "2e", 0.0309, 0.25, 0.5811], ["O", "2e", 0.3019, 0.25, 0.7288], ["O", "2e", 0.4439, 0.25, 0.1738], ["O", "2e", 0.7109, 0.25, 0.0334], ["I", "2e", 0.0639, 0.25, 0.1428], ["I", "2e", 0.6505, 0.25, 0.5868]], "relaxed_in": "r²SCAN+rVV10", "starting_structure": "a measured one from the Crystallography Open Database"}, "values": {"band_gap_eV": 3.89, "gap_type": "direct", "valence_top_at": "near k = (0.47, 0.47, −0.46)", "conduction_bottom_at": "near k = (0.47, 0.47, −0.46)", "least_direct_gap_eV": 3.89, "band_gap_with_spin_orbit_eV": 3.88, "least_direct_gap_with_spin_orbit_eV": 3.88}, "ground_state": {"method": "r²SCAN+rVV10", "program": "dft", "energy_above_hull_meV_per_atom": 8, "band_gap_eV": 2.58, "band_gap_with_spin_orbit_eV": 2.56, "magnetic_order": "none"}, "run_times": {"this_property": ["HSE06 single point with band energies (24 atoms, 18 k-points, bands at 9 k-points): 52 s on 32 vCPUs (AMD EPYC).", "HSE06 single point with band energies (24 atoms, 6 k-points, bands at 2 k-points): 28 s on 16 vCPUs (AMD EPYC).", "HSE06+SOC single point with band energies (24 atoms, 6 k-points, bands at 2 k-points): 2.7 min on 32 vCPUs (AMD EPYC).", "Together these used 2.0 vCPU-hours."]}}